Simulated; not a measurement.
{"formula": "MgPd4Ag3", "space_group": "I4/mmm", "property": "orbital make-up of the electronic states", "method": {"name": "r²SCAN, with Löwdin's projections of the states", "program": "our DFT code", "known_error": "In our tests on 61 crystals, our DFT code and VASP agreed within 0.05 eV on a centre and 1 point on a share nine times in ten, but another choice of orbitals often changes a share by 10 to 60% of itself, and typically moves a centre by 0.1 eV, or by 0.3 for an early metal's d and 0.7 for a metal's p."}, "notes": ["Our DFT code projects the states on free atoms' orbitals, made orthogonal by Löwdin's method, and our own script averages over energy, so counts and shares are approximate.", "A shell's centre is the mean energy of the middle 80% of its filled states, over all its element's atoms, and its marks are the means around their 10% and 90% points. Its count includes its share of the bonds, so a formally empty shell has one too.", "Energies are from the Fermi level, and states are counted down to −12 eV. A shell may have gaps between its marks, so its centre is a mean and needn't be a level. Weight in a distant band can pull a mark far out, and the centre too.", "Densities of states are of both spins, and are converged to about 5%, except beside narrow peaks and in dips. Those at the Fermi level are averaged over about 0.1 eV, so beside a steep edge they take in its tail."], "caution": "Some of these results are doubtful; see the notes after them.", "structure": {"cell": {"a": 4.098, "c": 15.148}, "sites": [["Mg", "2a", 0, 0, 0], ["Pd", "8g", 0, 0.5, 0.1221], ["Ag", "2b", 0, 0, 0.5], ["Ag", "4e", 0, 0, 0.2501]], "relaxed_in": "r²SCAN", "starting_structure": "a calculated one from the Alexandria database"}, "values": {"filled_shells": {"Pd 4d": {"electrons_per_atom": 9.6, "centre_eV": -2.11, "lower_mark_eV": -4.4, "upper_mark_eV": -0.8}, "Ag 4d": {"electrons_per_atom": 9.8, "centre_eV": -4.36, "lower_mark_eV": -5.3, "upper_mark_eV": -2.1}}, "states_at_the_fermi_level_per_eV_per_atom": 0.33, "mean_states_per_eV_per_atom_in_ranges_from_the_fermi_level": {"−1.5 to 0 eV": 1.3, "−0.3 to 0 eV": 0.4, "0 to 0.3 eV": 0.23, "0 to 1.5 eV": 0.24}, "shares_at_the_fermi_level_percent": {"Pd 4d": 53, "Ag 4d": 6, "the rest": 41}, "states_at_the_fermi_level_per_eV_per_atom_of_its_element": {"Pd 4d": 0.35, "Ag 4d": 0.051}}, "ground_state": {"method": "r²SCAN", "program": "our DFT code", "energy_above_hull_meV_per_atom": 19, "magnetic_order": "none"}, "notes_on_the_results": {"notes": ["Within 1.5 eV of the Fermi level the density of states, per eV and atom and averaged over about 0.1 eV, is highest (2.13) at −1.20 eV. Within 1.5 eV of the Fermi level it is lowest (0.19) at +0.25 eV.", "The rest of the states lies in shells that aren't named, such as most elements' outer s, or in no orbital, as between the atoms. At the Fermi level it is so large that the named shells are a poor description. Most metals' empty p shells aren't projected on, so their neighbours' counts and shares take in part of that weight."]}, "run_times": {"this_property": ["Our DFT code, r²SCAN single point with density of states (8 atoms, 9×9×9 k-mesh, 17×17×17 k-mesh for the density of states): 23 s on 16 vCPUs (AMD EPYC)."]}}